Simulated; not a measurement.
{"formula": "CsSnAsBr6", "space_group": "P312", "property": "band gap", "method": {"name": "HSE06, without phonons or spin–orbit coupling, but for the values that name the coupling", "program": "dft", "known_error": "In our tests on 150 semiconductors to which it gave 1 to 4 eV, HSE06 missed the measured gap by 0.3 eV on average, and was up to about 1 eV too narrow in ionic ones."}, "notes": ["HSE06's band edges were sought on its k-mesh, at points where the ground state's bands lie at or near their edges, and where its own levels pointed to a narrower gap. So a place that symmetry doesn't fix is usually taken from those bands, and is only rough.", "The change that spin–orbit coupling makes to the gap is from HSE06 made self-consistent with it.", "In our tests on 16 gaps under 4 eV, HSE06 with the coupling was 0.2 eV narrower than measured on average, and it can be 1 eV narrower in an ionic crystal.", "Coordinates of k are in the reciprocal axes of the conventional cell."], "values": {"band_gap_eV": 3.01, "gap_type": "indirect", "valence_top_at": "near k = (0.18, 0.18, 0.45)", "conduction_bottom_at": "A", "least_direct_gap_eV": 3.08, "least_direct_gap_at": "A", "band_gap_with_spin_orbit_eV": 2.93, "least_direct_gap_with_spin_orbit_eV": 3.03}, "structure": {"cell": {"a": 7.264, "c": 7.905}, "sites": [["Cs", "1a", 0, 0, 0], ["Sn", "1d", "1/3", "2/3", 0.5], ["As", "1f", "2/3", "1/3", 0.5], ["Br", "6l", 0.3805, 0.0325, 0.7014]], "relaxed_in": "r²SCAN+rVV10", "starting_structure": "a calculated one from the Alexandria database"}, "ground_state": {"method": "r²SCAN+rVV10", "program": "dft", "energy_above_hull_meV_per_atom": 120, "band_gap_eV": 2.47, "band_gap_with_spin_orbit_eV": 2.39, "magnetic_order": "none"}, "run_times": {"this_property": ["HSE06 single point with band energies, 2 runs (9 atoms): 27 s (12 k-points, bands at 2 k-points) and 46 s (48 k-points, bands at 4 k-points) on 16 vCPUs (Intel Xeon).", "HSE06+SOC single point with band energies (9 atoms, 12 k-points, bands at 2 k-points): 2.8 min on 16 vCPUs (Intel Xeon).", "Together these used 64 vCPU-minutes."]}}